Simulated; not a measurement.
{"material": "amorphous Fe₆₇B₂₈Hf₅", "nominal_atomic_percent": {"B": 28.0, "Fe": 67.0, "Hf": 5.0}, "how_its_cells_were_made": "The learned potential PET-OMat-S 1.0 cooled 4 melts of about 100 atoms (starting temperature 2500 K) at 68 to 70 K/ps, with its pressure corrected to DFT's, to 45% of their starting temperature, and then to 300 K in a few ps. VASP, in r²SCAN at one k-point, with collinear spin from a ferromagnetic start, then relaxed each glass's atoms and volume at 0 K. So fast a quench leaves more disorder than a real glass has, and the composition may really crystallise or unmix.", "cell": "Number 1 of 4. One cell's values scatter about the glass's.", "atoms_in_the_cell": {"B": 28, "Fe": 67, "Hf": 5}, "structure": {"method": "A learned potential's quench, relaxed in r²SCAN by VASP.", "cubic_cell_side_angstrom": 10.115, "positions_angstrom": {"B": [[0.67, 6.17, 2.97], [1.13, 8.91, 9.32], [1.15, 4.25, 9.88], [2.45, 6.75, 0.5], [1.15, 9.05, 2.26], [1.78, 1.26, 4.34], [10.07, 4.1, 5.94], [3.22, 6.22, 7.58], [7.96, 7.76, 3.44], [3.68, 0.46, 0.9], [6.35, 9.03, 5.82], [6.43, 8.05, 4.35], [1.16, 6.98, 4.73], [5.28, 5.28, 9.9], [0.84, 2.11, 2.25], [5.05, 3.68, 9.32], [6.13, 4.53, 5.75], [8.51, 1.06, 0.53], [1.68, 0.44, 5.95], [3.61, 0.74, 3.72], [8.83, 9.98, 7.44], [3.5, 5.02, 3.48], [4.66, 2.19, 4.14], [7.14, 8.93, 0.12], [2.53, 0.97, 7.35], [7.68, 6.89, 7.94], [8.64, 1.46, 4.54], [9.15, 6.02, 8.34]], "Fe": [[7.06, 5.93, 4.19], [2.07, 9.23, 4.29], [9.42, 2.1, 6.53], [8.9, 1.81, 8.74], [3.75, 2.63, 7.8], [3.68, 7.57, 9.02], [0.52, 7.54, 0.95], [0.11, 2.78, 4.24], [2.09, 4.59, 7.17], [7.86, 3.42, 5.2], [4.84, 4.75, 7.56], [2.42, 2.62, 0.78], [9.76, 4.04, 8.08], [2.48, 7.21, 2.97], [2.73, 0.3, 9.23], [2.29, 0.64, 2.29], [5.53, 0.23, 4.41], [6.66, 5.61, 1.41], [5.57, 4.07, 3.58], [2.27, 5.15, 1.73], [3.9, 4.02, 5.4], [8.81, 6.39, 2.2], [9.87, 10.11, 5.56], [1.64, 2.6, 6.07], [8.76, 9.14, 1.76], [6.01, 7.22, 9.41], [7.81, 9.79, 3.92], [6.78, 2.95, 7.85], [0.13, 0.38, 3.33], [9.03, 9.56, 9.5], [9.4, 5.47, 4.45], [8.05, 4.09, 2.85], [4.7, 1.71, 2.15], [1.13, 6.29, 9.01], [7.16, 8.85, 8.0], [4.88, 6.57, 3.51], [0.65, 0.3, 7.88], [3.04, 6.38, 5.45], [1.42, 2.45, 8.65], [5.64, 2.45, 5.89], [7.4, 0.75, 6.21], [6.78, 2.0, 3.57], [8.33, 7.21, 10.01], [9.93, 2.8, 0.46], [8.0, 5.23, 6.61], [6.85, 0.72, 9.22], [4.45, 4.16, 1.44], [9.21, 5.03, 0.2], [5.06, 9.29, 0.08], [3.53, 1.24, 5.6], [7.15, 5.09, 8.9], [10.05, 8.04, 3.57], [4.36, 9.15, 2.53], [6.52, 7.95, 1.94], [2.59, 8.77, 0.81], [2.81, 2.98, 3.32], [0.41, 6.11, 6.56], [4.37, 6.79, 1.13], [8.81, 1.8, 2.36], [4.8, 1.74, 9.82], [0.29, 4.17, 2.3], [1.57, 4.81, 4.5], [9.77, 8.01, 8.07], [3.15, 4.93, 9.48], [0.59, 0.48, 0.64], [6.69, 0.39, 1.63], [4.2, 8.52, 4.96]], "Hf": [[8.52, 7.86, 5.8], [2.09, 8.38, 6.93], [6.96, 3.03, 0.67], [4.85, 10.09, 7.44], [5.61, 6.91, 6.52]]}}, "density": {"method": "The volume that VASP's r²SCAN gave after the learned potential's quench.", "known_error": "Against 31 measured amorphous metals it was 3% high on average, and its root-mean-square error in a change was 9%.", "g_per_cm3": 7.92}}